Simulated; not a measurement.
{"series": "Loss of an alkene from X in GaCl2X, in the gas", "what_changes": "the ligand X", "about": "These values are gathered from the members' own records, and the series may have further members that aren't given here. A pair of members is compared in the methods that have both. The methods disagree on it if two put it in opposite orders, each by more than any stated margin, and it's otherwise too close to tell if one is within that margin. Signs are counted likewise. A percentage is null where the mean size is within the margin. Agreement between methods doesn't show that they're right.", "quantities": [{"quantity": "the reaction's enthalpy at 298 K, in kJ/mol", "methods_and_checks": ["Single points, in Gaussian bases, on PBE0-D3(BJ) structures, with shared vibrational and spin–orbit terms. CCSD(T) is in a triple-zeta basis, with MP2's correction to quadruple zeta. A member may never have been made. The check that follows covers only the members that are marked as within it. On 16 measured enthalpies of reductive elimination (of H2, CH4, SiH4 or a halogen, mostly from groups 13 and 14), ωB97M-V is off by a mean of 11 kJ/mol (3.7%), and passes the marks that were set beforehand."], "members": [{"member": "GaCl2(NHEt) (X = NHEt, ethylamido)", "ωB97M-V": 66.9, "PBE0-D3(BJ)": 82.1, "r²SCAN-D4": 72.8, "ωB97M(2)": 70.0, "CCSD(T)": 65.0}, {"member": "GaCl2(NHiPr) (X = NHiPr, isopropylamido)", "note": "The DFT code warned of the saddle in ωB97M-V (changed spin), so that method's value is less sure. Its own record has more doubts.", "ωB97M-V": 67.4, "PBE0-D3(BJ)": 78.6, "r²SCAN-D4": 70.5, "ωB97M(2)": 71.6, "CCSD(T)": 67.9}, {"member": "GaCl2(NHtBu) (X = NHtBu, tert-butylamido)", "ωB97M-V": 63.8, "PBE0-D3(BJ)": 70.1, "r²SCAN-D4": 63.0, "ωB97M(2)": 67.9, "CCSD(T)": 65.2}, {"member": "GaCl2(NEtMe) (X = NEtMe, ethylmethylamido)", "ωB97M-V": 79.2, "PBE0-D3(BJ)": 93.2, "r²SCAN-D4": 85.0, "ωB97M(2)": 82.8, "CCSD(T)": 77.9}, {"member": "GaCl2(NEt2) (X = NEt2, diethylamido)", "ωB97M-V": 75.6, "PBE0-D3(BJ)": 89.2, "r²SCAN-D4": 80.4, "ωB97M(2)": 79.1, "CCSD(T)": 74.3}, {"member": "GaCl2(NiPr2) (X = NiPr2, diisopropylamido)", "ωB97M-V": 67.9, "PBE0-D3(BJ)": 76.1, "r²SCAN-D4": 67.8, "ωB97M(2)": 70.9, "CCSD(T)": 67.5}, {"member": "GaCl2(OiPr) (X = OiPr, isopropoxo)", "ωB97M-V": 60.8, "PBE0-D3(BJ)": 68.9, "r²SCAN-D4": 65.4, "ωB97M(2)": 63.8, "CCSD(T)": 58.9}, {"member": "GaCl2(OtBu) (X = OtBu, tert-butoxo)", "ωB97M-V": 62.2, "PBE0-D3(BJ)": 66.1, "r²SCAN-D4": 63.9, "ωB97M(2)": 65.0, "CCSD(T)": 61.2}, {"member": "GaCl2(StBu) (X = StBu, tert-butanethiolato)", "ωB97M-V": 75.9, "PBE0-D3(BJ)": 85.0, "r²SCAN-D4": 77.3, "ωB97M(2)": 80.1, "CCSD(T)": 77.6}], "agreement": {"margin": 4.0, "all methods": {"on_each_member's_sign": {"agree": 9, "disagree": 0}, "on_each_pair's_order": {"agree": 20, "disagree": 0, "too_close_to_tell": 16}}, "PBE0-D3(BJ) against ωB97M-V": {"on_each_member's_sign": {"agree": 9, "disagree": 0}, "on_each_pair's_order": {"agree": 24, "disagree": 0, "too_close_to_tell": 12}, "mean_difference": 9.96, "mean_absolute_difference_as_percent_of_the_mean_size": 14.5, "mean_absolute_difference_in_changes_between_members_as_percent_of_their_mean_size": 59.1}, "r²SCAN-D4 against ωB97M-V": {"on_each_member's_sign": {"agree": 9, "disagree": 0}, "on_each_pair's_order": {"agree": 23, "disagree": 0, "too_close_to_tell": 13}, "mean_difference": 2.93, "mean_absolute_difference_as_percent_of_the_mean_size": 4.6, "mean_absolute_difference_in_changes_between_members_as_percent_of_their_mean_size": 38.9}, "ωB97M(2) against ωB97M-V": {"on_each_member's_sign": {"agree": 9, "disagree": 0}, "on_each_pair's_order": {"agree": 24, "disagree": 0, "too_close_to_tell": 12}, "mean_difference": 3.5, "mean_absolute_difference_as_percent_of_the_mean_size": 5.1, "mean_absolute_difference_in_changes_between_members_as_percent_of_their_mean_size": 8.5}, "CCSD(T) against ωB97M-V": {"on_each_member's_sign": {"agree": 9, "disagree": 0}, "on_each_pair's_order": {"agree": 23, "disagree": 0, "too_close_to_tell": 13}, "mean_difference": -0.467, "mean_absolute_difference_as_percent_of_the_mean_size": 1.8, "mean_absolute_difference_in_changes_between_members_as_percent_of_their_mean_size": 20.7}}}, {"quantity": "the saddle point's enthalpy over the separate reactants at 298 K, in kJ/mol", "methods_and_checks": ["Single points, in Gaussian bases, on PBE0-D3(BJ) structures, with shared vibrational and spin–orbit terms. CCSD(T) is in a triple-zeta basis, with MP2's correction to quadruple zeta. A member may never have been made. The check that follows covers only the members that are marked as within it. A check on 9 measured activation energies (of β-hydride elimination from alkyls of B, Al and Ga, and of the decay of SiH4, Si2H6 and GeH4) missed its marks, as only 5 gave a saddle in PBE0. With ωB97M-V added for such saddles, 9 of the same cases give one, and ωB97M-V is off by a mean of 10 kJ/mol (6.3%), and most on Si2H6, whose saddle lies under its products. Its changes between like molecules are 83% off, and too few are clear for a verdict."], "members": [{"member": "GaCl2(NHEt) (X = NHEt, ethylamido)", "ωB97M-V": 317.6, "PBE0-D3(BJ)": 289.6, "r²SCAN-D4": 274.0, "ωB97M(2)": 315.2, "CCSD(T)": 306.1}, {"member": "GaCl2(NHiPr) (X = NHiPr, isopropylamido)", "note": "The DFT code warned of the saddle in ωB97M-V (changed spin), so that method's value is less sure. The DFT code warned of the saddle in ωB97M(2) (changed spin), so that method's value is less sure. The DFT code warned of the saddle in r²SCAN-D4 (changed spin), so that method's value is less sure.", "ωB97M-V": 328.8, "PBE0-D3(BJ)": 292.1, "r²SCAN-D4": 273.6, "ωB97M(2)": 324.1, "CCSD(T)": 309.5}, {"member": "GaCl2(NHtBu) (X = NHtBu, tert-butylamido)", "ωB97M-V": 291.3, "PBE0-D3(BJ)": 277.8, "r²SCAN-D4": 257.5, "ωB97M(2)": 294.0, "CCSD(T)": 295.9}, {"member": "GaCl2(NEtMe) (X = NEtMe, ethylmethylamido)", "ωB97M-V": 311.6, "PBE0-D3(BJ)": 288.1, "r²SCAN-D4": 272.5, "ωB97M(2)": 309.1, "CCSD(T)": 301.7}, {"member": "GaCl2(NEt2) (X = NEt2, diethylamido)", "ωB97M-V": 306.4, "PBE0-D3(BJ)": 287.0, "r²SCAN-D4": 274.4, "ωB97M(2)": 306.3, "CCSD(T)": 302.5}, {"member": "GaCl2(NiPr2) (X = NiPr2, diisopropylamido)", "ωB97M-V": 294.5, "PBE0-D3(BJ)": 279.5, "r²SCAN-D4": 267.5, "ωB97M(2)": 296.5, "CCSD(T)": 295.2}, {"member": "GaCl2(OiPr) (X = OiPr, isopropoxo)", "ωB97M-V": 240.2, "PBE0-D3(BJ)": 233.1, "r²SCAN-D4": 216.7, "ωB97M(2)": 240.2, "CCSD(T)": 245.3}, {"member": "GaCl2(OtBu) (X = OtBu, tert-butoxo)", "ωB97M-V": 226.0, "PBE0-D3(BJ)": 217.2, "r²SCAN-D4": 199.6, "ωB97M(2)": 225.9, "CCSD(T)": 232.9}, {"member": "GaCl2(StBu) (X = StBu, tert-butanethiolato)", "ωB97M-V": 198.5, "PBE0-D3(BJ)": 191.1, "r²SCAN-D4": 175.2, "ωB97M(2)": 208.3, "CCSD(T)": 213.8}], "agreement": {"margin": 4.0, "all methods": {"on_each_member's_sign": {"agree": 9, "disagree": 0}, "on_each_pair's_order": {"agree": 29, "disagree": 0, "too_close_to_tell": 7}}, "PBE0-D3(BJ) against ωB97M-V": {"on_each_member's_sign": {"agree": 9, "disagree": 0}, "on_each_pair's_order": {"agree": 30, "disagree": 0, "too_close_to_tell": 6}, "mean_difference": -17.7, "mean_absolute_difference_as_percent_of_the_mean_size": 6.3, "mean_absolute_difference_in_changes_between_members_as_percent_of_their_mean_size": 22.6}, "r²SCAN-D4 against ωB97M-V": {"on_each_member's_sign": {"agree": 9, "disagree": 0}, "on_each_pair's_order": {"agree": 29, "disagree": 0, "too_close_to_tell": 7}, "mean_difference": -33.8, "mean_absolute_difference_as_percent_of_the_mean_size": 12.1, "mean_absolute_difference_in_changes_between_members_as_percent_of_their_mean_size": 23.1}, "ωB97M(2) against ωB97M-V": {"on_each_member's_sign": {"agree": 9, "disagree": 0}, "on_each_pair's_order": {"agree": 34, "disagree": 0, "too_close_to_tell": 2}, "mean_difference": 0.522, "mean_absolute_difference_as_percent_of_the_mean_size": 1.0, "mean_absolute_difference_in_changes_between_members_as_percent_of_their_mean_size": 8.6}, "CCSD(T) against ωB97M-V": {"on_each_member's_sign": {"agree": 9, "disagree": 0}, "on_each_pair's_order": {"agree": 32, "disagree": 0, "too_close_to_tell": 4}, "mean_difference": -1.33, "mean_absolute_difference_as_percent_of_the_mean_size": 3.1, "mean_absolute_difference_in_changes_between_members_as_percent_of_their_mean_size": 24.3}}}]}